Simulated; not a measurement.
{"formula": "FeAlCrO4", "space_group": "C2/c", "property": "infrared spectrum", "method": {"name": "r²SCAN+U (U = 2.5 eV on Fe and 1 eV on Cr), from the harmonic vibrations at Γ and the Born charges, with those charges from Berry phases, and with the electronic permittivity in HSE06", "program": "dft", "known_error": "In our tests of r²SCAN on 200 measured infrared and Raman lines of 41 crystals, half of the frequencies were within 1.6% and nine in ten within 7%, soft ones worst, but no intensity was compared with a measurement; none of those tests was on a magnet."}, "notes": ["In our tests HSE06's electronic permittivity was 5% below the measured one in MnO, and 7 to 25% below PBEsol+U's in four oxides.", "By symmetry, the optical modes are 7Ag + 8Bg, seen in Raman spectra alone; and 12Au + 12Bu, seen in infrared spectra alone.", "Only a few kinds of bond are examined in naming a mode's motion, so it may also stretch others.", "The lines are at their harmonic, transverse frequencies. Stability away from Γ wasn't calculated. Intensities are areas, averaged over directions and for a mole of the formula as it's written. A relative one has the largest as 100, and is null where symmetry forbids the line. Brackets give the direction of the field that is absorbed. Only the main shares of the kinetic energy are given.", "The remaining notes are on the crystal's structure and ground state.", "In our tests on oxides, the gap in r²SCAN with a U missed measured ones by 0.5 eV on average, and was about as often too wide as too narrow.", "r²SCAN+U can choose the wrong magnetic order, or give one to a crystal that really has none.", "With a U, an order of the d orbitals can distort a crystal far more than it really does."], "caution": "Some of these results are doubtful; see the notes after them.", "values": {"infrared_active_lines": 24, "strongest_line_cm-1": 427, "its_intensity_km_per_mol": 885, "total_intensity_km_per_mol": 5458, "highest_polar_longitudinal_frequency_cm-1": 766, "lines": [{"frequency_cm-1": 153, "symmetry": "Au (∥ b)", "relative_intensity": 22, "raman_active": false, "kinetic_energy": "Fe 63%, O 19%"}, {"frequency_cm-1": 158, "symmetry": "Ag", "relative_intensity": null, "raman_active": true, "kinetic_energy": "Fe 97%"}, {"frequency_cm-1": 165, "symmetry": "Bu (⊥ b)", "relative_intensity": 18, "raman_active": false, "kinetic_energy": "Fe 61%, O 18%"}, {"frequency_cm-1": 174, "symmetry": "Bg", "relative_intensity": null, "raman_active": true, "kinetic_energy": "Fe 95%"}, {"frequency_cm-1": 207, "symmetry": "Bg", "relative_intensity": null, "raman_active": true, "kinetic_energy": "Fe 89%"}, {"frequency_cm-1": 210, "symmetry": "Bu (⊥ b)", "relative_intensity": 1, "raman_active": false, "kinetic_energy": "Cr 58%, O 20%"}, {"frequency_cm-1": 217, "symmetry": "Au (∥ b)", "relative_intensity": 0, "raman_active": false, "kinetic_energy": "Cr 56%, O 24%, Al 19%"}, {"frequency_cm-1": 226, "symmetry": "Bu (⊥ b)", "relative_intensity": 2, "raman_active": false, "kinetic_energy": "Cr 35%, Fe 33%, O 18%"}, {"frequency_cm-1": 239, "symmetry": "Bu (⊥ b)", "relative_intensity": 0, "raman_active": false, "kinetic_energy": "Al 48%, O 24%, Cr 15%"}, {"frequency_cm-1": 342, "symmetry": "Au (∥ b)", "relative_intensity": 0, "raman_active": false, "kinetic_energy": "Cr 66%, Al 29%"}, {"frequency_cm-1": 347, "symmetry": "Ag", "relative_intensity": null, "raman_active": true, "kinetic_energy": "O 100%", "motion": "stretches Al–O"}, {"frequency_cm-1": 354, "symmetry": "Au (∥ b)", "relative_intensity": 0, "raman_active": false, "kinetic_energy": "Al 70%, Cr 29%"}, {"frequency_cm-1": 375, "symmetry": "Bg", "relative_intensity": null, "raman_active": true, "kinetic_energy": "O 99%", "motion": "stretches Al–O"}, {"frequency_cm-1": 402, "symmetry": "Bg", "relative_intensity": null, "raman_active": true, "kinetic_energy": "O 98%"}, {"frequency_cm-1": 421, "symmetry": "Au (∥ b)", "relative_intensity": 56, "raman_active": false, "kinetic_energy": "Cr 42%, Al 28%, O 27%"}, {"frequency_cm-1": 423, "symmetry": "Ag", "relative_intensity": null, "raman_active": true, "kinetic_energy": "O 100%", "motion": "stretches Al–O"}, {"frequency_cm-1": 427, "symmetry": "Bu (⊥ b)", "relative_intensity": 100, "raman_active": false, "kinetic_energy": "Cr 42%, O 35%, Al 18%", "motion": "stretches Cr–O"}, {"frequency_cm-1": 440, "symmetry": "Bu (⊥ b)", "relative_intensity": 42, "raman_active": false, "kinetic_energy": "O 67%, Al 24%", "motion": "stretches Al–O and Cr–O"}, {"frequency_cm-1": 445, "symmetry": "Au (∥ b)", "relative_intensity": 3, "raman_active": false, "kinetic_energy": "O 72%, Cr 18%", "motion": "stretches Cr–O"}, {"frequency_cm-1": 450, "symmetry": "Bu (⊥ b)", "relative_intensity": 18, "raman_active": false, "kinetic_energy": "Al 55%, O 21%"}, {"frequency_cm-1": 459, "symmetry": "Ag", "relative_intensity": null, "raman_active": true, "kinetic_energy": "O 100%", "motion": "stretches Cr–O"}, {"frequency_cm-1": 460, "symmetry": "Bu (⊥ b)", "relative_intensity": 32, "raman_active": false, "kinetic_energy": "O 66%, Al 31%", "motion": "stretches Al–O"}, {"frequency_cm-1": 474, "symmetry": "Bg", "relative_intensity": null, "raman_active": true, "kinetic_energy": "O 97%"}, {"frequency_cm-1": 479, "symmetry": "Ag", "relative_intensity": null, "raman_active": true, "kinetic_energy": "O 99%", "motion": "stretches Cr–O"}, {"frequency_cm-1": 490, "symmetry": "Au (∥ b)", "relative_intensity": 86, "raman_active": false, "kinetic_energy": "O 54%, Al 34%", "motion": "stretches Al–O and Cr–O"}, {"frequency_cm-1": 492, "symmetry": "Bu (⊥ b)", "relative_intensity": 51, "raman_active": false, "kinetic_energy": "O 66%, Cr 19%", "motion": "stretches Cr–O"}, {"frequency_cm-1": 500, "symmetry": "Bu (⊥ b)", "relative_intensity": 62, "raman_active": false, "kinetic_energy": "O 59%, Cr 19%, Al 17%", "motion": "stretches Cr–O"}, {"frequency_cm-1": 523, "symmetry": "Bg", "relative_intensity": null, "raman_active": true, "kinetic_energy": "O 94%"}, {"frequency_cm-1": 535, "symmetry": "Au (∥ b)", "relative_intensity": 0, "raman_active": false, "kinetic_energy": "O 97%", "motion": "stretches Al–O"}, {"frequency_cm-1": 547, "symmetry": "Au (∥ b)", "relative_intensity": 1, "raman_active": false, "kinetic_energy": "O 81%", "motion": "stretches Al–O"}, {"frequency_cm-1": 585, "symmetry": "Au (∥ b)", "relative_intensity": 6, "raman_active": false, "kinetic_energy": "Al 55%, Cr 22%, O 22%"}, {"frequency_cm-1": 595, "symmetry": "Bu (⊥ b)", "relative_intensity": 46, "raman_active": false, "kinetic_energy": "O 68%, Al 22%", "motion": "stretches Al–O and Cr–O"}, {"frequency_cm-1": 595, "symmetry": "Au (∥ b)", "relative_intensity": 42, "raman_active": false, "kinetic_energy": "O 68%, Al 19%", "motion": "stretches Cr–O"}, {"frequency_cm-1": 615, "symmetry": "Bg", "relative_intensity": null, "raman_active": true, "kinetic_energy": "O 98%", "motion": "stretches Al–O"}, {"frequency_cm-1": 623, "symmetry": "Ag", "relative_intensity": null, "raman_active": true, "kinetic_energy": "O 99%"}, {"frequency_cm-1": 624, "symmetry": "Bg", "relative_intensity": null, "raman_active": true, "kinetic_energy": "O 99%", "motion": "stretches Cr–O"}, {"frequency_cm-1": 627, "symmetry": "Bu (⊥ b)", "relative_intensity": 27, "raman_active": false, "kinetic_energy": "O 75%, Al 15%", "motion": "stretches Al–O and Cr–O"}, {"frequency_cm-1": 705, "symmetry": "Au (∥ b)", "relative_intensity": 0, "raman_active": false, "kinetic_energy": "O 99%"}, {"frequency_cm-1": 727, "symmetry": "Ag", "relative_intensity": null, "raman_active": true, "kinetic_energy": "O 100%"}]}, "structure": {"cell": {"a": 8.212, "b": 8.219, "c": 5.785, "beta": 133.56}, "sites": [["Fe", "4e", 0, 0.3827, 0.25], ["Al", "4a", 0, 0, 0], ["Cr", "4c", 0.25, 0.25, 0], ["O", "8f", 0.004, 0.2309, 0.5265], ["O", "8f", 0.2136, 0.008, 0.9598]], "relaxed_in": "r²SCAN+U (U = 2.5 eV on Fe and 1 eV on Cr)", "starting_structure": "a calculated one from the Materials Project"}, "ground_state": {"method": "r²SCAN+U", "program": "dft", "energy_above_hull_meV_per_atom": 0, "magnetic_order": "ferrimagnetic"}, "notes_on_the_results": {"notes": ["The second strongest line, at 490 cm⁻¹, is 86% as strong as the strongest, so a small error could make them change places.", "The Born charges, as means over directions and each element's atoms, are 2.58 for Fe, 3.06 for Al, 3.03 for Cr and −2.17 for O. A line's dipole needn't follow from the mean Born charges, since their principal values run from 2.45 to 3.75 for Al, from 2.37 to 3.89 for Cr and from −2.61 to −1.70 for O.", "The remaining notes are on the crystal's structure and ground state.", "The crystal's relaxation began in space group Imma with 14 atoms in the primitive cell, and didn't keep that symmetry."]}, "run_times": {"this_property": ["r²SCAN+U finite-difference Γ-point phonons with their ground state (14 atoms, 5×5×5 k-mesh, spin-polarised): 9.2 min on 16 vCPUs (Intel Xeon).", "r²SCAN+U single point with Berry-phase polarisation (14 atoms, 5×5×5 k-mesh, spin-polarised): 21 s on 4 vCPUs (Intel Xeon).", "r²SCAN+U single point with Berry-phase polarisation, 21 runs (14 atoms, 5×5×5 k-mesh, spin-polarised): 16 to 43 s each on 16 vCPUs (Intel Xeon), summing to 10 min.", "HSE06 single point (14 atoms, 3×3×3 k-mesh, spin-polarised): 77 s on 16 vCPUs (Intel Xeon).", "HSE06 DFPT permittivity and Born charges with their ground state (14 atoms, 3×3×3 k-mesh, further k-points of its own for the field's response, spin-polarised): 12 min on 16 vCPUs (Intel Xeon).", "Together these used 8.6 vCPU-hours."]}}